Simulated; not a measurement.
{"formula": "VCr3Mn2", "space_group": "Cm", "property": "electric field gradients and quadrupole couplings", "method": {"name": "r²SCAN", "program": "dft", "known_error": "In our tests on 74 crystals, none a known magnet or with a U, 83 quadrupole couplings lay typically 10% from the measured ones, but small ones can be far off, and in four salts with nearly degenerate d orbitals Fe's Mössbauer splittings were mostly 1.6 to 3 times too large."}, "notes": ["The gradients are for atoms at rest. Vzz is the tensor's principal value of largest size. A coupling is the size of eQVzz/h, for the isotope's tabulated quadrupole moment Q (Stone, IAEA, INDC(NDS)-0833, 2021). A site's number counts its element's sites in the structure's order.", "The gradients are those of the magnetic state, whose order, uneven filling of the orbitals or slight distortion can give a site a gradient or an asymmetry that the structure's symmetry forbids. Where it makes a site's atoms differ, the largest is given. An NQR line leaves out the hyperfine field of that order, which would split it.", "The remaining notes are on the crystal's structure and ground state.", "r²SCAN puts the magnetic metals Cr, Fe and Co too low in energy beside many of their compounds, so one that has been made can seem unstable, most of all where that element is among its competing phases.", "r²SCAN can give a metal moments that are too large, or that the real one lacks, and can choose the wrong order.", "r²SCAN's large moments on Cr or Mn made several metals' volumes over 5% too large in our tests."], "caution": "Some of these results are doubtful; see the notes after them.", "values": {"sites": {"V": {"Vzz_1e21_V_per_m2": 0.33, "asymmetry": 0.91, "Vzz_axis": "towards a neighbouring Cr", "isotope": "51V", "quadrupole_coupling_size_MHz": 0.413, "highest_NQR_line_MHz": 0.081}, "Cr1": {"Vzz_1e21_V_per_m2": -0.24, "asymmetry": 0.67, "isotope": "53Cr", "quadrupole_coupling_size_MHz": 0.873, "highest_NQR_line_MHz": 0.468}, "Cr2": {"Vzz_1e21_V_per_m2": -0.31, "asymmetry": 0.89, "isotope": "53Cr", "quadrupole_coupling_size_MHz": 1.13, "highest_NQR_line_MHz": 0.634}, "Cr3": {"Vzz_1e21_V_per_m2": -0.34, "asymmetry": 0.83, "isotope": "53Cr", "quadrupole_coupling_size_MHz": 1.22, "highest_NQR_line_MHz": 0.676}, "Mn1": {"Vzz_1e21_V_per_m2": 0.4, "asymmetry": 0.03, "isotope": "55Mn", "quadrupole_coupling_size_MHz": 3.16, "highest_NQR_line_MHz": 0.949}, "Mn2": {"Vzz_1e21_V_per_m2": -0.3, "asymmetry": 0.24, "isotope": "55Mn", "quadrupole_coupling_size_MHz": 2.42, "highest_NQR_line_MHz": 0.719}}}, "structure": {"cell": {"a": 9.036, "b": 4.224, "c": 5.2, "beta": 125.55}, "sites": [["V", "2a", 0, 0, 0], ["Cr", "2a", 0.0007, 0, 0.5005], ["Cr", "2a", 0.3338, 0, 0.9974], ["Cr", "2a", 0.3327, 0, 0.4946], ["Mn", "2a", 0.6649, 0, 0.9997], ["Mn", "2a", 0.6685, 0, 0.5032]], "relaxed_in": "r²SCAN", "starting_structure": "a calculated one from the Alexandria database"}, "ground_state": {"method": "r²SCAN", "program": "dft", "energy_above_hull_meV_per_atom": 71, "magnetic_order": "antiferromagnetic"}, "notes_on_the_results": {"notes": ["By Löwdin's projections, V's d orbitals hold 4.00 electrons, and dxy + dx²−y² − (dxz + dyz)/2 − dz² is −0.01, with z along the axis of Vzz. These counts move charge from anions to cations, so they compare only between sites with like neighbours, and to about 0.03 electron. A positive imbalance makes Vzz more positive, but uneven p orbitals, which aren't counted, often outweigh it.", "At Cr1, Cr2, Cr3, Mn1 and Mn2, a coarser mesh of k-points may change the gradient by up to a quarter, or by 0.04 × 10²¹ V/m² where it is small.", "Where the asymmetry is near 1, Vzz's sign and axis say little."]}, "run_times": {"this_property": ["r²SCAN single point with electric field gradients, 2 runs (12 atoms, spin-polarised): 62 s (540 k-points) and 2.1 min (1,120 k-points) on 16 vCPUs (AMD EPYC).", "r²SCAN single point (12 atoms, 540 k-points, spin-polarised): 93 s on 16 vCPUs (AMD EPYC).", "Together these used 74 vCPU-minutes."]}}